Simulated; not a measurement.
{"formula": "Ca3LaFe4O12", "space_group": "Pm", "property": "magnetic moments under pressure", "method": {"name": "r²SCAN+U (U = 2.5 eV on Fe), from cells of slightly less and more volume with the shape and atoms relaxed, at 0 K", "program": "dft", "known_error": "In our tests of r²SCAN on three strongly magnetic metals, the net moment's fall with pressure was within 12% of the measured one in two of them, but three times too small in YFe₂, and in 29 crystals whose d ln m/d ln V was 1 or more, another meta-GGA found no magnetic order in half, and typically differed by a factor of two in the rest."}, "notes": ["The remaining notes are on the crystal's structure and ground state.", "r²SCAN+U can choose the wrong magnetic order, or give one to a crystal that really has none."], "caution": "The crystal's structure or ground state is in some doubt; see the notes after the results.", "structure": {"cell": {"a": 5.378, "b": 7.658, "c": 5.4, "beta": 90.1}, "sites": [["Ca", "1a", 0, 0, 0], ["Ca", "1a", 0.4845, 0, 0.4948], ["Ca", "1b", 0.506, 0.5, 0.4247], ["La", "1b", 0.9928, 0.5, 0.9355], ["Fe", "2c", 0.4959, 0.2434, 0.9608], ["Fe", "2c", 0.9943, 0.2437, 0.4616], ["O", "1a", 0.5665, 0, 0.9382], ["O", "1a", 0.915, 0, 0.4478], ["O", "1b", 0.0652, 0.5, 0.461], ["O", "1b", 0.4414, 0.5, 0.9752], ["O", "2c", 0.2041, 0.2148, 0.743], ["O", "2c", 0.2707, 0.2122, 0.2457], ["O", "2c", 0.7179, 0.2914, 0.674], ["O", "2c", 0.7793, 0.281, 0.1831]], "relaxed_in": "r²SCAN+U (U = 2.5 eV on Fe)", "starting_structure": "a guess, made by putting other elements into another crystal's structure, and relaxing or resizing it with learned potentials"}, "values": {"log_moment_slope_with_log_volume": 0.22, "hydrostatic_bulk_modulus_GPa": 173}, "ground_state": {"method": "r²SCAN+U", "program": "dft", "energy_above_hull_meV_per_atom": 1, "magnetic_order": "antiferromagnetic", "kind_of_order_is_decided_in_this_method": false}, "notes_on_the_results": {"notes": ["With 2% less and more volume (steps of 0.02 in ln V), and the shape and atoms relaxed, in the same magnetic order, the pressure changes by +3.61 and −3.29 GPa, which is a bulk modulus of 173 GPa. Each 1% of volume changes a by 0.30%, b by 0.34% and c by 0.36%, and the angles too.", "The integral of the spin density's size, which is 0.85 μB per atom, changes by −0.43% when squeezed and by +0.44% when stretched, so d ln m/d ln V is 0.22.", "The remaining notes are on the crystal's structure and ground state.", "The magnetic order is undecided, since the lowest states are too close to rank with confidence.", "The crystal comes out as a metal with its U, which suits insulators: a U favours moments, and an order of charges or orbitals that would open a gap can be missed."]}, "run_times": {"this_property": ["r²SCAN+U relaxation in a fixed cell, 9 runs (40 atoms, 196 k-points, spin-polarised): from 2.9 min to 8.5 min (both of those: 4 steps) on 16 vCPUs, summing to 46 min."]}}